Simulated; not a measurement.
{"material": "AlN with Zr on 6.25% of the cation sites and compensating vacancies on 2.08% of the cation sites, stress-free", "wanted": "its permittivity, stiffness and piezoelectric constants", "series": ["AlN with 3 X on cation sites and 1 cation vacancy, in a cell of 48 formula units, stress-free: the element X changes", "Wurtzites with 3 Zr on cation sites and 1 cation vacancy, in a cell of 48 formula units, stress-free: the host changes", "AlN with 3n Zr on cation sites and n cation vacancies, in a cell of 48 formula units, stress-free: the number n changes"], "method": "Plane-wave PAW DFT in our DFT code, at 0 K, in a neutral periodic cell of 48 formula units, Al44Zr3N48, with a smooth cutoff centred at 570 eV (510 in HSE06). Structures were searched with the learned potential PET-MAD, and relaxed on the forces of r²SCAN+rVV10. The cations are in one fixed quasi-random arrangement. Vacancies and guest anions are on the lowest sites that a search of the stress-free phase found. The cell's a and c are relaxed, and it keeps its hexagonal shape. Values in r²SCAN, PBEsol, LDA and HSE06 are each relaxed again in that functional, on its own lattice. Gaps are between the last filled and the first empty level on four k-points that include Γ, after a search for lower electronic states. Optical permittivities and Born charges are by perturbation theory, on k-points that our DFT code refines. The ions' harmonic response, the stiffness and the Berry phases are by finite differences on the k-point (¼, ¼, ¼), and in HSE06 on those four points.", "definitions": "Permittivities are relative and at fixed strain, stiffnesses are at fixed field, and piezoelectric constants are the proper ones. All are those of one domain, with no part from moving walls, hopping defects or a change of phase. Axis 3 is c, from a cation to the anion that it bonds along c, and the tensors are averaged about it. d33f = e33/C33 and e31f = e31 − e33·C13/C33 are a clamped film's, kt² = e33²/(e33² + ε₀·ε33·C33), and the sound speed is the longitudinal one at open circuit. The effective polar frequency is that at which one vibration with all the Born charges' strength would give the ions' part of the permittivity. The shifts are means along axis 3, for a field or a strain along it, and linearity is tested only there. Coordinations are Hoppe's effective ones.", "known_errors": ["Mean errors of r²SCAN+rVV10 against measurements at room temperature, with marks that were set beforehand: undoped wurtzites' stiffness, 5% on 15 values (mark 10%); undoped wurtzites' piezoelectric constants, 17% on 6 values (mark 20%); undoped wurtzites' static permittivity, 8% on 5 values (mark 15%); AlScN's stiffness, 5% on 14 values (mark 10%) and 8% on 6 changes with doping (mark 50%); AlScN's piezoelectric constants e, 10% on 11 values (mark 20%) and 22% on 2 changes with doping (mark 50%); AlScN's piezoelectric constants d, 13% on 7 values (mark 30%); d33 in wurtzite alloys other than AlScN, 57% on 4 values (mark 30%), which misses; their gain in d33, 37% on 6 changes with doping (mark 50%); AlN alloys' coupling, 36% on 7 values (mark 30%) and 65% on 2 changes with doping (mark 50%), which misses; AlN alloys' sound speed, 6% on 5 values (mark 7%) and 20% on 3 changes with doping (mark 50%); AlN alloys' static permittivity, 19% on 8 values (mark 20%); wurtzites' optical permittivity, 12% on 11 values (mark 10%) and 37% on 5 changes with doping (mark 50%), which misses.", "For AlN and its alloys alone, the sizes were off by these amounts: static permittivity −35 to +15% (9 values); constants e −13 to +24% (14 values); constants d −22 to +28% (9 values); coupling −4 to +94% (7 values); stiffness −16 to +14% (19 values); optical permittivity −6 to −3% (3 values).", "Most alloys' measured values are films' or resonators', and laboratories differ by up to about half, so that error may not all be the method's. Strained films, GaN's piezoelectric constants and hosts other than AlN, GaN and ZnO weren't checked against measurements.", "Against denser k-meshes, in three alloys, the semilocal permittivities, stiffnesses and e33 moved by 0.2% at most, and the shears' e by under 2%.", "In 8 polar cells VASP, along our DFT code's patterns of shifts, differed on average by 12.6% in the ions' part of ε33, 1.2% in e33 and 0.3% in C33.", "In 12 nitride alloys, the standard deviation between two or three quasi-random arrangements was 0 to 8% in e33, 1 to 12% in d33f and 0 to 5% in ε33."], "phases": {"wurtzite": {"static_permittivity_33": {"r²SCAN+rVV10": 11.66, "r²SCAN": 11.71, "PBEsol": 12.58, "LDA": 12.25, "HSE06": 11.67}, "static_permittivity_11": {"r²SCAN+rVV10": 8.35, "r²SCAN": 8.37, "PBEsol": 8.88, "LDA": 8.69, "HSE06": 8.29}, "optical_permittivity_33": {"r²SCAN+rVV10": 4.67, "r²SCAN": 4.65, "PBEsol": 5.1, "LDA": 5.0, "HSE06": 4.55}, "optical_permittivity_11": {"r²SCAN+rVV10": 4.45, "r²SCAN": 4.43, "PBEsol": 4.83, "LDA": 4.75, "HSE06": 4.35}, "e33_C_per_m2": {"r²SCAN+rVV10": 2.09, "r²SCAN": 2.06, "PBEsol": 2.2, "LDA": 2.24, "HSE06": 2.13}, "e31_C_per_m2": {"r²SCAN+rVV10": -0.62, "r²SCAN": -0.6, "PBEsol": -0.65, "LDA": -0.68, "HSE06": -0.61}, "e15_C_per_m2": {"r²SCAN+rVV10": -0.28, "r²SCAN": -0.27, "PBEsol": -0.31, "LDA": -0.32, "HSE06": -0.28}, "d33_pm_per_V": {"r²SCAN+rVV10": 8.7, "r²SCAN": 8.5, "PBEsol": 10.4, "LDA": 10.2, "HSE06": 9.1}, "d31_pm_per_V": {"r²SCAN+rVV10": -3.1, "r²SCAN": -3.0, "PBEsol": -3.8, "LDA": -3.7, "HSE06": -3.2}, "d15_pm_per_V": {"r²SCAN+rVV10": -2.5, "r²SCAN": -2.4, "PBEsol": -2.9, "LDA": -3.0, "HSE06": -2.5}, "d33f_pm_per_V": {"r²SCAN+rVV10": 6.53, "r²SCAN": 6.47, "PBEsol": 7.58, "LDA": 7.36, "HSE06": 6.79}, "e31f_C_per_m2": {"r²SCAN+rVV10": -1.35, "r²SCAN": -1.3, "PBEsol": -1.49, "LDA": -1.54, "HSE06": -1.38}, "thickness_coupling_kt2_percent": {"r²SCAN+rVV10": 11.7, "r²SCAN": 11.4, "PBEsol": 13.0, "LDA": 13.2, "HSE06": 12.3}, "C33_GPa": {"r²SCAN+rVV10": 319, "r²SCAN": 318, "PBEsol": 290, "LDA": 305, "HSE06": 314}, "C11_GPa": {"r²SCAN+rVV10": 369, "r²SCAN": 368, "PBEsol": 343, "LDA": 358, "HSE06": 369}, "C12_GPa": {"r²SCAN+rVV10": 143, "r²SCAN": 141, "PBEsol": 139, "LDA": 147, "HSE06": 144}, "C13_GPa": {"r²SCAN+rVV10": 112, "r²SCAN": 109, "PBEsol": 111, "LDA": 117, "HSE06": 113}, "C44_GPa": {"r²SCAN+rVV10": 114, "r²SCAN": 114, "PBEsol": 104, "LDA": 108, "HSE06": 115}, "sound_speed_along_c_km_per_s": {"r²SCAN+rVV10": 10.21, "r²SCAN": 10.2, "PBEsol": 9.84, "LDA": 9.98, "HSE06": 10.16}, "gap_eV": {"r²SCAN+rVV10": 2.86, "r²SCAN": 2.87, "PBEsol": 2.43, "LDA": 2.41, "HSE06": 3.76}, "lattice_constants_A": {"r²SCAN+rVV10": [3.149, 4.957], "r²SCAN": [3.153, 4.965], "PBEsol": [3.158, 4.96], "LDA": [3.134, 4.92], "HSE06": [3.15, 4.95]}, "what_explains_them_in_r²SCAN+rVV10": {"c_over_a": 1.574, "mean_u": 0.3876, "least_and_most_buckling_of_a_column_A": [0.35, 0.62], "volume_per_cation_site_A3": 21.28, "density_g_per_cm3": 3.467, "by_element": {"Al": {"coordination": 4.0, "bond_A": 1.892, "bader_charge_e": 2.5, "born_charge_11_33_e": [2.57, 2.73], "shift_against_N_pm_per_MV_per_cm": 0.25, "shift_against_N_pm_per_percent_of_strain": 1.04}, "Zr": {"coordination": 3.9, "bond_A": 2.055, "bader_charge_e": 2.31, "born_charge_11_33_e": [3.72, 4.24], "shift_against_N_pm_per_MV_per_cm": 0.73, "shift_against_N_pm_per_percent_of_strain": 2.74}, "N": {"coordination": 3.9, "bond_A": 1.898, "bader_charge_e": -2.44, "born_charge_11_33_e": [-2.59, -2.77]}}, "largest_shear_stress_that_the_held_shape_leaves_GPa": 0.7, "vacancies'_and_guest_anions'_sites": [{"what": "cation vacancy", "bonded_sites": ["N", "N", "N", "N"], "nearest_dopant_A": 3.1}], "effective_polar_frequency_11_33_per_cm": [653, 521], "ions'_part_of_the_permittivity_33": {"linear": 7.0, "between fields of ±1 MV/cm": 6.99}, "with_the_ions_clamped": {"e33_C_per_m2": -0.42, "C33_GPa": 443}, "ions'_part_of_e33_C_per_m2": {"linear": 2.51, "between strains of ±0.5%": 2.51}}}}, "changes": {"from": "AlN, stress-free", "the wurtzite phase's static permittivity along c": {"r²SCAN+rVV10": 2.51, "r²SCAN": 2.54, "PBEsol": 2.79, "LDA": 2.72, "HSE06": 2.52, "methods_agree_on_the_sign": "yes"}, "the wurtzite phase's e33, in C/m²": {"r²SCAN+rVV10": 0.58, "r²SCAN": 0.6, "PBEsol": 0.61, "LDA": 0.6, "HSE06": 0.6, "methods_agree_on_the_sign": "yes"}, "the wurtzite phase's d33 with its plane clamped, in pm/V": {"r²SCAN+rVV10": 2.61, "r²SCAN": 2.66, "PBEsol": 3.1, "LDA": 2.93, "HSE06": 2.77, "methods_agree_on_the_sign": "yes"}, "the wurtzite phase's thickness coupling kt², in %": {"r²SCAN+rVV10": 4.9, "r²SCAN": 5.0, "PBEsol": 5.4, "LDA": 5.3, "HSE06": 5.2, "methods_agree_on_the_sign": "yes"}, "the wurtzite phase's C33, in GPa": {"r²SCAN+rVV10": -65, "r²SCAN": -66, "PBEsol": -64, "LDA": -66, "HSE06": -67, "methods_agree_on_the_sign": "yes"}}, "r²SCAN+rVV10_structure_of_the_wurtzite_phase": {"cell_A": [[9.447, 0.0, 0.0], [0.0, 10.908, 0.0], [0.0, 0.0, 9.914]], "fractional_positions": {"Al": "0.0010 0.0034 0.0014; 0.1638 0.2540 0.0004; 0.0013 0.1666 0.2508; 0.1640 0.4182 0.2497; 0.9954 0.0005 0.5017; 0.1630 0.2566 0.5028; 0.9992 0.1688 0.7529; 0.1622 0.4196 0.7562; 0.9941 0.4991 0.9998; 0.1656 0.7474 0.0007; 0.0038 0.6649 0.2516; 0.1608 0.9126 0.2448; 0.9988 0.4990 0.5016; 0.1621 0.7452 0.5020; 0.0000 0.6659 0.7497; 0.1620 0.9157 0.7567; 0.3305 0.0010 0.0047; 0.5000 0.2492 0.0042; 0.3294 0.1710 0.2456; 0.4963 0.4101 0.2547; 0.5033 0.2497 0.4989; 0.3303 0.1656 0.7587; 0.3321 0.5004 0.0045; 0.4932 0.7554 0.9932; 0.3286 0.6669 0.2522; 0.5020 0.9167 0.2456; 0.3292 0.5021 0.4983; 0.5066 0.7438 0.5022; 0.3296 0.6710 0.7505; 0.5028 0.9156 0.7547; 0.6682 0.0005 0.9998; 0.8341 0.2528 0.9992; 0.6682 0.1652 0.2492; 0.8369 0.4083 0.2499; 0.6726 0.9989 0.5010; 0.8341 0.2488 0.5016; 0.6701 0.1617 0.7529; 0.8395 0.4178 0.7562; 0.8418 0.7575 0.9937; 0.8371 0.9193 0.2504; 0.6742 0.5022 0.4890; 0.8323 0.7494 0.5010; 0.6734 0.6698 0.7656; 0.8359 0.9178 0.7507", "Zr": "0.3318 0.9993 0.4922; 0.5046 0.4184 0.7490; 0.6679 0.6565 0.2076", "N": "0.0014 0.0023 0.1926; 0.1644 0.2525 0.1924; 0.0024 0.1658 0.4439; 0.1649 0.4191 0.4413; 0.0016 0.0020 0.6925; 0.1679 0.2520 0.6950; 0.0024 0.1655 0.9428; 0.1659 0.4203 0.9464; 0.9980 0.5006 0.1935; 0.1662 0.7476 0.1921; 0.9980 0.6646 0.4432; 0.1519 0.9085 0.4372; 0.0024 0.5016 0.6909; 0.1648 0.7534 0.6923; 0.0018 0.6672 0.9399; 0.1661 0.9154 0.9478; 0.3305 0.0007 0.2029; 0.4989 0.2451 0.1959; 0.3309 0.1803 0.4381; 0.4984 0.4168 0.4542; 0.3309 0.9978 0.7008; 0.4996 0.2333 0.6892; 0.3299 0.1649 0.9488; 0.4791 0.4064 0.9445; 0.3334 0.5005 0.1981; 0.4812 0.7563 0.1856; 0.3334 0.6694 0.4439; 0.5133 0.9094 0.4384; 0.3202 0.5082 0.6887; 0.5016 0.7493 0.6959; 0.3311 0.6669 0.9407; 0.4964 0.9229 0.9445; 0.6681 0.9978 0.1916; 0.8354 0.2438 0.1927; 0.6671 0.1643 0.4416; 0.8390 0.4117 0.4434; 0.6678 0.9969 0.6923; 0.8318 0.2482 0.6917; 0.6660 0.1659 0.9437; 0.8503 0.4071 0.9374; 0.6659 0.4788 0.2203; 0.8533 0.7583 0.1866; 0.6697 0.6686 0.4366; 0.8345 0.9164 0.4422; 0.6849 0.5112 0.6864; 0.8357 0.7530 0.6942; 0.6677 0.6887 0.9563; 0.8372 0.9234 0.9407"}}, "run_times": ["one phase's search with PET-MAD, and its r²SCAN+rVV10 relaxations in our DFT code, 2 runs (95 atoms): 582 to 1,042 s each on 4 vCPUs (AMD EPYC).", "r²SCAN+rVV10 relaxations and responses to fields and strains, for 1 phase, in our DFT code (95 atoms): 662 s on 16 vCPUs (AMD EPYC).", "the phases relaxed again in r²SCAN, in our DFT code, with steps from PET-MAD (95 atoms): 58 s on 8 vCPUs (AMD EPYC).", "r²SCAN relaxations and responses to fields and strains, for 1 phase, in our DFT code (95 atoms): 478 s on 16 vCPUs (AMD EPYC).", "the phases relaxed again in PBEsol, in our DFT code, with steps from PET-MAD (95 atoms): 35 s on 8 vCPUs (AMD EPYC).", "PBEsol relaxations and responses to fields and strains, for 1 phase, in our DFT code (95 atoms): 276 s on 16 vCPUs (AMD EPYC).", "the phases relaxed again in LDA, in our DFT code, with steps from PET-MAD (95 atoms): 43 s on 8 vCPUs (AMD EPYC).", "LDA relaxations and responses to fields and strains, for 1 phase, in our DFT code (95 atoms): 356 s on 16 vCPUs (AMD EPYC).", "HSE06 relaxations and responses to fields and strains, for 1 phase, in our DFT code (95 atoms): 130 s on one H200."]}